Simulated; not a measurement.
{"series": "A molecule breaks one of a surface atom's bonds (the etchant: HF; the proton's relay: HF; the surface: bare α-quartz SiO₂(0001), closed by siloxane bridges; the site: 1; the atom's end groups at first: none; the kind of bond: one to the solid; the earlier steps' gas: HF)", "what_changes": "the number of earlier steps on that atom", "about": "These values are gathered from the members' own records, and the series may have further members that aren't given here. A pair of members is compared in the methods that have both. The methods disagree on it if two put it in opposite orders, each by more than any stated margin, and it's otherwise too close to tell if one is within that margin. Signs are counted likewise. A percentage is null where the mean size is within the margin. Agreement between methods doesn't show that they're right.", "quantities": [{"quantity": "the barrier from the lowest earlier minimum on the surface to the saddle, in eV"}, {"quantity": "the largest rise on the whole way from the reactants to the products, any desorption included, in eV"}, {"quantity": "the saddle's energy from the gas, in eV"}, {"quantity": "the adsorption energy, in eV", "methods_and_checks": [{"for": ["0, (*O)₄Si, bond to *O (a back bond)"], "about": "Plane-wave PAW DFT on slabs in VASP 6.6.1, with no zero-point terms. A learned potential proposed the structures, r²SCAN+rVV10 converged them, and any other method is a single point on those. Where 17 saddles from the same search were set against experiments, mostly for small molecules on silicon and metals, r²SCAN+rVV10's energy from the gas was off by 0.38 eV on average (70% of their mean size), and too low in 16. Against seven measured activation energies of eliminations from silanes, halodisilanes and germanes in the gas, r²SCAN+rVV10 with zero-point terms was off by 0.18 eV on average (8%), and missed our mark on the changes between like reactions (0.28 eV off, or about 100% of their mean size). On those molecules ωB97M-V (7%) and CCSD(T) (5%) met our marks. The highest step of one atom's removal didn't predict the measured activation energies of eight whole etches of Si and SiO₂, and missed our mark. Three of those, all by halogens or their atoms, had a stage for which no path to a stable product was found, and the other five were off by 0.8 eV on average (about 80%). These checks, and any counts of repeated searches, are from calculations in our DFT code, another code. The quickest 26 of 28 steps that were searched afresh in both codes had the same sort of outcome, though in one a search found only a part of the path. Their r²SCAN+rVV10 barriers and other energies differed by a mean 0.018 eV (under 2%), and by at most 0.05 eV but for two reaction energies (0.13 and 0.28 eV), whose searches probably found different products. The other 2 weren't compared. RPBE has no dispersion term, so can put a state that dispersion binds, as it does a large adsorbed molecule, far too high. The methods' agreement is therefore also counted without it."}, {"for": ["1, (*O)₃SiF, bond to *O (a back bond)", "2, (*O)₂SiF₂, bond to *O (a back bond)", "3, (*O)SiF₃, bond to *O (a back bond)"], "about": "Plane-wave PAW DFT on slabs in VASP 6.6.1, with no zero-point terms. A learned potential proposed the structures, r²SCAN+rVV10 converged them, and any other method is a single point on those. Where 17 saddles from the same search were set against experiments, mostly for small molecules on silicon and metals, r²SCAN+rVV10's energy from the gas was off by 0.38 eV on average (70% of their mean size), and too low in 16. Against seven measured activation energies of eliminations from silanes, halodisilanes and germanes in the gas, r²SCAN+rVV10 with zero-point terms was off by 0.18 eV on average (8%), and missed our mark on the changes between like reactions (0.28 eV off, or about 100% of their mean size). On those molecules ωB97M-V (7%) and CCSD(T) (5%) met our marks. The highest step of one atom's removal didn't predict the measured activation energies of eight whole etches of Si and SiO₂, and missed our mark. Three of those, all by halogens or their atoms, had a stage for which no path to a stable product was found, and the other five were off by 0.8 eV on average (about 80%). These checks, and any counts of repeated searches, are from calculations in our DFT code, another code. The quickest 26 of 28 steps that were searched afresh in both codes had the same sort of outcome, though in one a search found only a part of the path. Their r²SCAN+rVV10 barriers and other energies differed by a mean 0.018 eV (under 2%), and by at most 0.05 eV but for two reaction energies (0.13 and 0.28 eV), whose searches probably found different products. The other 2 weren't compared. RPBE has no dispersion term, so can put a state that dispersion binds, as it does a large adsorbed molecule, far too high. The methods' agreement is therefore also counted without it. A value “on a cluster” is a hybrid's on the slab, corrected to the named method on a cluster that is cut from it, and so isn't independent of that hybrid's."}], "agreement": {"margin": 0.03, "all methods but RPBE and CCSD(T) on a cluster and ωB97M-V on a cluster": {"on_each_pair's_order": {"agree": 6, "disagree": 0}}, "all methods": {"on_each_pair's_order": {"agree": 3, "disagree": 0, "too_close_to_tell": 3}}, "HSE06-D3(BJ) against r²SCAN+rVV10": {"on_each_pair's_order": {"agree": 6, "disagree": 0}, "mean_difference": 0.142, "mean_absolute_difference_as_percent_of_the_mean_size": 16.3}, "rev-vdW-DF2 against r²SCAN+rVV10": {"on_each_pair's_order": {"agree": 6, "disagree": 0}, "mean_difference": 0.11, "mean_absolute_difference_as_percent_of_the_mean_size": 12.6}, "RPBE against r²SCAN+rVV10": {"on_each_pair's_order": {"agree": 3, "disagree": 0, "too_close_to_tell": 3}, "mean_difference": 0.618, "mean_absolute_difference_as_percent_of_the_mean_size": 70.6}, "CCSD(T) on a cluster against r²SCAN+rVV10": {"on_each_pair's_order": {"agree": 3, "disagree": 0}, "mean_difference": 0.19, "mean_absolute_difference_as_percent_of_the_mean_size": 20.4}, "ωB97M-V on a cluster against r²SCAN+rVV10": {"on_each_pair's_order": {"agree": 3, "disagree": 0}, "mean_difference": 0.147, "mean_absolute_difference_as_percent_of_the_mean_size": 15.8}}}, {"quantity": "the reaction energy, in eV", "methods_and_checks": [{"for": ["0, (*O)₄Si, bond to *O (a back bond)"], "about": "Plane-wave PAW DFT on slabs in VASP 6.6.1, with no zero-point terms. A learned potential proposed the structures, r²SCAN+rVV10 converged them, and any other method is a single point on those. Where 17 saddles from the same search were set against experiments, mostly for small molecules on silicon and metals, r²SCAN+rVV10's energy from the gas was off by 0.38 eV on average (70% of their mean size), and too low in 16. Against seven measured activation energies of eliminations from silanes, halodisilanes and germanes in the gas, r²SCAN+rVV10 with zero-point terms was off by 0.18 eV on average (8%), and missed our mark on the changes between like reactions (0.28 eV off, or about 100% of their mean size). On those molecules ωB97M-V (7%) and CCSD(T) (5%) met our marks. The highest step of one atom's removal didn't predict the measured activation energies of eight whole etches of Si and SiO₂, and missed our mark. Three of those, all by halogens or their atoms, had a stage for which no path to a stable product was found, and the other five were off by 0.8 eV on average (about 80%). These checks, and any counts of repeated searches, are from calculations in our DFT code, another code. The quickest 26 of 28 steps that were searched afresh in both codes had the same sort of outcome, though in one a search found only a part of the path. Their r²SCAN+rVV10 barriers and other energies differed by a mean 0.018 eV (under 2%), and by at most 0.05 eV but for two reaction energies (0.13 and 0.28 eV), whose searches probably found different products. The other 2 weren't compared. RPBE has no dispersion term, so can put a state that dispersion binds, as it does a large adsorbed molecule, far too high. The methods' agreement is therefore also counted without it."}, {"for": ["1, (*O)₃SiF, bond to *O (a back bond)", "2, (*O)₂SiF₂, bond to *O (a back bond)", "3, (*O)SiF₃, bond to *O (a back bond)"], "about": "Plane-wave PAW DFT on slabs in VASP 6.6.1, with no zero-point terms. A learned potential proposed the structures, r²SCAN+rVV10 converged them, and any other method is a single point on those. Where 17 saddles from the same search were set against experiments, mostly for small molecules on silicon and metals, r²SCAN+rVV10's energy from the gas was off by 0.38 eV on average (70% of their mean size), and too low in 16. Against seven measured activation energies of eliminations from silanes, halodisilanes and germanes in the gas, r²SCAN+rVV10 with zero-point terms was off by 0.18 eV on average (8%), and missed our mark on the changes between like reactions (0.28 eV off, or about 100% of their mean size). On those molecules ωB97M-V (7%) and CCSD(T) (5%) met our marks. The highest step of one atom's removal didn't predict the measured activation energies of eight whole etches of Si and SiO₂, and missed our mark. Three of those, all by halogens or their atoms, had a stage for which no path to a stable product was found, and the other five were off by 0.8 eV on average (about 80%). These checks, and any counts of repeated searches, are from calculations in our DFT code, another code. The quickest 26 of 28 steps that were searched afresh in both codes had the same sort of outcome, though in one a search found only a part of the path. Their r²SCAN+rVV10 barriers and other energies differed by a mean 0.018 eV (under 2%), and by at most 0.05 eV but for two reaction energies (0.13 and 0.28 eV), whose searches probably found different products. The other 2 weren't compared. RPBE has no dispersion term, so can put a state that dispersion binds, as it does a large adsorbed molecule, far too high. The methods' agreement is therefore also counted without it. A value “on a cluster” is a hybrid's on the slab, corrected to the named method on a cluster that is cut from it, and so isn't independent of that hybrid's."}], "agreement": {"margin": 0.03, "all methods but RPBE": {"on_each_pair's_order": {"agree": 5, "disagree": 0, "too_close_to_tell": 1}}, "all methods": {"on_each_pair's_order": {"agree": 4, "disagree": 2}}, "HSE06-D3(BJ) against r²SCAN+rVV10": {"on_each_pair's_order": {"agree": 6, "disagree": 0}, "mean_difference": 0.107, "mean_absolute_difference_as_percent_of_the_mean_size": 17.6}, "rev-vdW-DF2 against r²SCAN+rVV10": {"on_each_pair's_order": {"agree": 5, "disagree": 0, "too_close_to_tell": 1}, "mean_difference": 0.04, "mean_absolute_difference_as_percent_of_the_mean_size": 9.8}, "RPBE against r²SCAN+rVV10": {"on_each_pair's_order": {"agree": 4, "disagree": 2}, "mean_difference": 0.125, "mean_absolute_difference_as_percent_of_the_mean_size": 46.5}}}]}